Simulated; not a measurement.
{"formula": "MgPt3Si", "space_group": "Cm", "property": "orbital make-up of the electronic states", "method": {"name": "r²SCAN, with Löwdin's projections of the states", "program": "our DFT code", "known_error": "In our tests on 61 crystals, our DFT code and VASP agreed within 0.05 eV on a centre and 1 point on a share nine times in ten, but another choice of orbitals often changes a share by 10 to 60% of itself, and typically moves a centre by 0.1 eV, or by 0.3 for an early metal's d and 0.7 for a metal's p."}, "notes": ["Our DFT code projects the states on free atoms' orbitals, made orthogonal by Löwdin's method, and our own script averages over energy, so counts and shares are approximate.", "A shell's centre is the mean energy of the middle 80% of its filled states, over all its element's atoms, and its marks are the means around their 10% and 90% points. Its count includes its share of the bonds, so a formally empty shell has one too.", "Energies are from the Fermi level, and states are counted down to −12 eV, or −17 for Si 3p. A shell may have gaps between its marks, so its centre is a mean and needn't be a level. Weight in a distant band can pull a mark far out, and the centre too.", "Densities of states are of both spins, and are converged to about 5%, except beside narrow peaks and in dips. Those at the Fermi level are averaged over about 0.1 eV, so beside a steep edge they take in its tail.", "The rest of the states lies in shells that aren't named, such as most elements' outer s, or in no orbital, as between the atoms. Most metals' empty p shells aren't projected on, so their neighbours' counts and shares take in part of that weight.", "These states are calculated without spin–orbit coupling, which would split Pt 5d."], "values": {"filled_shells": {"Pt 5d": {"electrons_per_atom": 9.1, "centre_eV": -3.64, "lower_mark_eV": -6.0, "upper_mark_eV": -1.6}, "Si 3p": {"electrons_per_atom": 2.9, "centre_eV": -4.95, "lower_mark_eV": -7.5, "upper_mark_eV": -1.1}}, "states_at_the_fermi_level_per_eV_per_atom": 0.27, "mean_states_per_eV_per_atom_in_ranges_from_the_fermi_level": {"−1.5 to 0 eV": 0.45, "−0.3 to 0 eV": 0.3, "0 to 0.3 eV": 0.26, "0 to 1.5 eV": 0.27}, "shares_at_the_fermi_level_percent": {"Pt 5d": 41, "Si 3p": 20, "the rest": 39}, "states_at_the_fermi_level_per_eV_per_atom_of_its_element": {"Pt 5d": 0.19, "Si 3p": 0.27}}, "structure": {"cell": {"a": 9.63, "b": 5.531, "c": 7.386, "beta": 122.22}, "sites": [["Mg", "2a", 0, 0, 0], ["Mg", "2a", 0.1435, 0, 0.6472], ["Pt", "2a", 0.4886, 0, 0.9996], ["Pt", "2a", 0.5625, 0, 0.4357], ["Pt", "4b", 0.2858, 0.2425, 0.0829], ["Pt", "4b", 0.3774, 0.2496, 0.6113], ["Si", "2a", 0.6212, 0, 0.7843], ["Si", "2a", 0.7489, 0, 0.3128]], "relaxed_in": "r²SCAN", "starting_structure": "a calculated one from the Alexandria database"}, "ground_state": {"method": "r²SCAN", "program": "our DFT code", "energy_above_hull_meV_per_atom": 87, "magnetic_order": "none"}, "notes_on_the_results": {"notes": ["Within 1.5 eV of the Fermi level the density of states, per eV and atom and averaged over about 0.1 eV, is highest (0.84) at −1.45 eV. Within 1.5 eV of the Fermi level it is lowest (0.21) at +0.45 eV."]}, "run_times": {"this_property": ["Our DFT code, r²SCAN single point with density of states (10 atoms, 8×8×8 k-mesh, 14×14×14 k-mesh for the density of states): 84 s on 16 vCPUs (AMD EPYC)."]}}